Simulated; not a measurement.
{"formula": "K2NpGeSe4", "space_group": "P2/m", "property": "altermagnetism and spin splitting", "method": {"name": "r²SCAN+rVV10", "program": "dft", "known_error": "Its classing of a given order agreed with a second analysis for all 137 antiferromagnets in our tests, so it is as sure as the calculated order and structure."}, "notes": ["The values leave out spin–orbit coupling.", "The remaining notes are on the crystal's structure and ground state.", "A partly filled 5f shell has several states in r²SCAN, and a calculation can end in one that is up to 0.1 eV per atom above the lowest, with another gap and another ranking of the magnetic orders.", "The moments on neptunium are the spins alone, without the orbital moment, which opposes the spin and is usually as large or larger. The real moments on neptunium, and their order, may be quite different, or they may vanish.", "r²SCAN puts the filled 5f levels of neptunium too high and the empty ones too low, so the real gap may be much wider than r²SCAN's.", "r²SCAN+rVV10 can choose the wrong magnetic order, or give one to a crystal that really has none."], "values": {"is_altermagnet": false, "largest_spin_moment_within_a_sphere_μB": 3.08}, "structure": {"cell": {"a": 7.254, "b": 4.192, "c": 7.805, "beta": 107.49}, "sites": [["K", "1a", 0, 0, 0], ["K", "1e", 0.5, 0.5, 0], ["Np", "1f", 0, 0.5, 0.5], ["Ge", "1g", 0.5, 0, 0.5], ["Se", "2m", 0.2346, 0, 0.7043], ["Se", "2n", 0.2604, 0.5, 0.3001]], "relaxed_in": "r²SCAN+rVV10", "starting_structure": "a calculated one from the Alexandria database"}, "ground_state": {"method": "r²SCAN+rVV10", "program": "dft", "energy_above_hull_meV_per_atom": 56, "magnetic_order": "antiferromagnetic"}, "notes_on_the_results": {"notes": ["In the calculated order, spins are parallel out to 4.19 Å, and opposed in all of the Np–Np pairs at 7.25 Å and in all at 7.80 Å. The real crystal's pattern can be another.", "It isn't an altermagnet, since a translation takes one spin's atoms to the other's, which makes the two spins' bands the same at every k-point. None of the orders that were searched is one."]}}